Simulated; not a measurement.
{"material": "amorphous Si₆₇Ca₃₃ oxynitride with 18% N", "nominal_atomic_percent": {"Ca": 13.03, "N": 10.89, "O": 49.62, "Si": 26.46}, "how_its_cells_were_made": "The learned potential PET-MAD-S 1.6 cooled 6 melts of about 101 atoms (starting temperature 3700 to 4100 K) at 82 to 91 K/ps, with its pressure corrected to DFT's, to 45% of their starting temperature, and then to 300 K in a few ps. VASP, in r²SCAN+rVV10 without spin, then relaxed each glass's atoms and volume at 0 K. Springs kept the hot anions from pairing. So fast a quench leaves more disorder than a real glass has, and the composition may really crystallise or unmix.", "cell": "Number 6 of 6. One cell's values scatter about the glass's.", "atoms_in_the_cell": {"Ca": 14, "N": 12, "O": 52, "Si": 28}, "structure": {"method": "A learned potential's quench, last relaxed in r²SCAN+rVV10 by our DFT code.", "cubic_cell_side_angstrom": 11.344, "positions_angstrom": {"Ca": [[9.07, 5.07, 5.19], [2.67, 7.67, 10.87], [1.82, 3.1, 2.33], [2.9, 8.31, 6.0], [5.61, 6.02, 6.68], [3.6, 6.02, 2.19], [2.39, 1.65, 6.12], [5.82, 8.56, 0.91], [9.75, 7.91, 11.0], [0.21, 3.25, 8.0], [4.82, 1.88, 10.93], [8.15, 2.17, 3.37], [8.33, 1.28, 0.23], [8.76, 4.87, 9.53]], "N": [[2.67, 3.6, 8.09], [0.5, 1.4, 9.57], [6.99, 3.77, 5.94], [10.83, 9.99, 9.24], [9.83, 7.03, 6.15], [1.99, 5.47, 10.14], [1.13, 1.32, 1.01], [5.83, 6.75, 2.79], [6.1, 10.44, 5.76], [4.82, 1.66, 6.28], [6.55, 2.78, 1.36], [7.41, 10.43, 8.16]], "O": [[10.16, 8.82, 3.97], [11.23, 10.52, 2.24], [4.39, 4.24, 5.89], [3.35, 6.2, 7.06], [7.37, 0.17, 3.37], [5.6, 2.82, 3.9], [8.2, 9.1, 5.63], [0.61, 7.72, 9.81], [9.12, 2.08, 5.47], [4.52, 4.3, 10.04], [4.59, 6.64, 0.1], [7.6, 1.71, 7.65], [3.05, 10.45, 2.34], [2.02, 8.02, 1.6], [9.21, 0.82, 9.39], [4.72, 0.04, 4.09], [1.06, 6.62, 5.45], [2.53, 1.45, 3.79], [2.31, 9.49, 9.09], [3.61, 8.16, 3.58], [1.92, 5.19, 3.31], [9.25, 3.83, 7.47], [5.87, 6.39, 9.13], [6.67, 8.08, 7.5], [8.39, 7.14, 9.41], [0.22, 5.86, 7.95], [9.52, 0.01, 6.89], [3.3, 10.7, 6.24], [7.93, 5.03, 2.19], [1.81, 4.2, 5.77], [10.26, 11.34, 0.08], [4.02, 9.45, 11.09], [0.77, 8.36, 7.29], [2.6, 2.86, 10.73], [1.36, 9.35, 4.0], [10.56, 5.72, 10.41], [6.49, 0.22, 10.57], [9.85, 1.5, 2.1], [10.84, 11.3, 4.68], [6.5, 8.88, 10.05], [4.42, 1.34, 1.9], [4.75, 10.54, 8.85], [8.32, 6.95, 3.96], [5.22, 7.72, 5.4], [5.99, 9.28, 3.24], [2.99, 0.46, 10.38], [8.67, 3.5, 11.32], [0.2, 1.73, 6.45], [6.76, 5.12, 11.14], [7.99, 7.59, 1.29], [4.03, 3.86, 1.92], [10.95, 4.52, 4.39]], "Si": [[0.54, 6.06, 9.6], [5.47, 3.02, 5.56], [6.28, 10.44, 9.45], [9.19, 7.99, 4.96], [3.48, 10.34, 9.89], [10.71, 0.19, 9.82], [3.02, 4.64, 6.81], [8.45, 0.39, 8.03], [10.32, 0.95, 5.84], [6.27, 10.65, 4.06], [4.69, 0.07, 5.92], [11.02, 0.6, 1.43], [6.96, 7.65, 9.05], [2.42, 9.01, 2.77], [1.65, 1.48, 10.77], [7.49, 4.09, 0.88], [7.1, 9.5, 6.73], [5.16, 2.81, 2.34], [3.52, 0.5, 3.0], [7.51, 6.63, 2.51], [5.25, 7.9, 3.84], [2.86, 4.12, 9.67], [1.04, 5.15, 4.63], [11.21, 10.02, 3.76], [8.19, 2.88, 6.7], [0.72, 9.05, 8.8], [0.04, 6.97, 6.71], [5.35, 5.61, 10.51]]}}, "density": {"method": "The volume that VASP's r²SCAN+rVV10 gave after the learned potential's quench.", "known_error": "It was 4% from the measured density (root mean square) in 45 oxide glasses and dense films.", "g_per_cm3": 2.67}, "thermal_conductivity": {"method": "Calculated by the harmonic theory of Allen and Feldman, in r²SCAN+rVV10 without spin, by our plane-wave PAW DFT code. That relaxed the cell's atoms again at its volume, to 0.003 eV/Å, and found its force constants by perturbation theory, at 500 eV and Γ. They were interpolated to 4×4×4 wavevectors, with the long-ranged forces of the Born charges. A mode's diffusivity sums its couplings to the others by the heat flux, and we gave that sum's delta function a Gaussian's standard deviation of 1.3 meV, which is four spacings of the lower half of the modes. The modes have Bose–Einstein statistics, and the structure is frozen at every temperature. Anharmonicity, the long free paths of sound waves, any electrons' heat and a film's interfaces are left out.", "known_error": "It usually reads low, and it failed its check on films. For about 55 bulk oxide glasses at room temperature, it gave a median 0.8 of the measured value, and 0.65 to 1.1 for eight in ten. About a quarter of those were measured as diffusivities, which we multiplied by our own heat capacities. For 19 oxide and nitride films the median was 0.8 too, but that range was 0.5 to 1.6, and it predicted the changes between one laboratory's films no better than assuming none. In–Zn and In–Ga–Zn oxides read 0.45 to 0.75, and no oxide of Hf or Zr could be checked. Other temperatures are nearly unchecked, and the cold values can be much lower still, as Si₃N₄'s was at 100 K.", "at_300_k_w_per_m_k": 0.873, "along_x_y_and_z_at_300_k_w_per_m_k": [0.88, 0.939, 0.802], "by_temperature_w_per_m_k": {"100 K": 0.441, "150 K": 0.615, "200 K": 0.732, "250 K": 0.814, "300 K": 0.873, "400 K": 0.954, "500 K": 1.0, "600 K": 1.03}}, "dielectric_response": {"method": "Perturbation theory in r²SCAN+rVV10 by our DFT code, on a shifted 2×2×2 mesh, with the ions' part from the harmonic modes at Γ. One soft mode can dominate that part in a cell.", "known_error": "These weren't themselves checked against measurements. In 356 oxide cells both constants were a median 2% above those of a method in VASP, whose static constant erred by about 25% against measured oxides. That one was 1.6 to 1.8 times too high for five of nine films with much La or Zr, and only 0.4 to 0.6 of the four highest measured constants, those of Nb₂O₅, SrTa₂O₆, LaLuO₃ and a bismuth borate.", "electronic_dielectric_constant": 2.76, "static_dielectric_constant": 7.29, "mean_born_charges_e": {"Ca": 2.35, "N": -2.11, "O": -1.82, "Si": 3.12}}, "run_times": ["r²SCAN+rVV10 relaxation, perturbation theory with a field and Allen–Feldman sums in our DFT code (106 atoms): 536 s on 16 vCPUs (AMD EPYC)."]}